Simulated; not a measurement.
{"material": "amorphous Pr₂Si₂O₇ on GaN", "family": "amorphous insulators on GaN and silicon carbide", "design": {"channel": "GaN", "host": "Si", "guest": "Pr", "share": 0.5, "nitrogen": 0}, "what": "one cell of amorphous Pr₂Si₂O₇", "formula": "Pr18O63Si18", "method": "Quenched from the melt with the learned potential PET-MAD, which also gave the vibrations, and relaxed with its cell in r²SCAN (our DFT code). The gap with vibrations is from one snapshot, so its difference from the gap at rest is noisy. A gap is at Γ. It passes over one filled level for every 20 anions, and up to as many empty ones that are spread over fewer than ten atoms. The optical permittivity is from r²SCAN in VASP.", "check_against_measurements": {"summary": "Barriers for holes were compared with 18 photoemission values from three groups, mostly of simple oxides on GaN. A change of insulator within one group's values was 0.63 eV off, against 1.03 eV for predicting no change, but among the metal oxides alone it was hardly better than predicting no change. Barriers for electrons failed the same check (1.6 eV off, no better than no change), and oxynitrides, the interface's own dipole and the other properties are unchecked.", "properties": {"barrier for holes": {"bar": "missed, with an error in a change of 0.63 eV, where 0.5 was allowed and predicting no change gives 1.03", "least_change_taken_as_resolved": "0.65 eV"}}, "failed": {"barrier for electrons": "an error in a change of 1.63 eV, against a bar of 0.50 and 1.60 for predicting no change"}}, "known_limit": "Against 12 measured cases on GaN and SiC, ten of this method's conduction edges were within about 0.8 eV, as often high as low. MgO's was about 3 eV too low, and that of an oxide of Al and Ti 1.5 eV too high. So a change in the barrier for electrons between insulators was no better than predicting none. Where our DFT code holds a lanthanide's 4f shell in the core, it uses pslibrary's PAW files with an added f projector. That projector was set by agreement with VASP, so a repeat in VASP isn't wholly independent.", "caveats": ["The learned potential treated Pr as La. DFT has Pr with its 4f shell in the core, so the edges leave out any 4f levels.", "By our own rule, a cell is partly crystallised if its cations' strongest Bragg peak is over half a perfect crystal's. Glassy ones have 0.15 to 0.4 of it, and some lie between.", "The hybrid's gaps of these glasses can miss those of real films by about 2 eV either way. Silica's is 9.9 eV against a measured 8.9 (Afanas'ev and Stesmans, 2000), and MgO's barriers on GaN are 2.3 eV for holes and 0.1 for electrons, against a measured 1.2 and 2.8 (Supardan and colleagues, 2019)."], "quench_ps": 13.8, "partly_crystallised": false, "density_g_cm3": 4.51, "optical_permittivity_zz": 3.13, "gap_ev": {"r2scan": 4.727, "hse06": 5.753, "dielectric_dependent_pbe0": 7.143, "dielectric_dependent_pbe0_with_vibrations": 6.869}, "cations": {"Pr": {"anions_around": 7.167, "median_bond_angstrom": 2.491}, "Si": {"anions_around": 4.0, "median_bond_angstrom": 1.628}}, "largest_force_left_ev_angstrom": 0.055, "structure_from_learned_potential": {"lattice_angstrom": [[11.576, 0.0, 0.0], [0.0, 11.576, 0.0], [0.0, 0.0, 11.576]], "sites_fractional": [["Pr", 0.3068, 0.462, 0.9571], ["Pr", 0.3747, 0.8776, 0.0809], ["Pr", 0.783, 0.0817, 0.4477], ["Si", 0.2347, 0.7215, 0.8537], ["Si", 0.9003, 0.4579, 0.1803], ["O", 0.2127, 0.107, 0.4862], ["O", 0.3719, 0.6823, 0.8401], ["Pr", 0.2682, 0.9279, 0.6025], ["O", 0.3339, 0.3608, 0.3643], ["O", 0.8434, 0.2668, 0.7308], ["O", 0.9323, 0.9346, 0.852], ["O", 0.0122, 0.9577, 0.0555], ["O", 0.3356, 0.6437, 0.08], ["Pr", 0.1457, 0.0054, 0.8744], ["O", 0.5135, 0.8256, 0.9514], ["O", 0.0935, 0.0055, 0.6761], ["O", 0.2557, 0.8097, 0.231], ["O", 0.5196, 0.7956, 0.7142], ["Si", 0.744, 0.3187, 0.0239], ["O", 0.776, 0.9726, 0.0089], ["Si", 0.8989, 0.9071, 0.9881], ["O", 0.6172, 0.2376, 0.4785], ["Pr", 0.0162, 0.1952, 0.6454], ["O", 0.7559, 0.3984, 0.9051], ["Si", 0.3242, 0.5769, 0.2012], ["O", 0.1889, 0.5417, 0.218], ["Si", 0.0911, 0.2964, 0.8734], ["Si", 0.9588, 0.9194, 0.3175], ["O", 0.4343, 0.0078, 0.4923], ["O", 0.6096, 0.8783, 0.524], ["O", 0.2665, 0.7818, 0.4653], ["O", 0.1356, 0.1955, 0.2874], ["O", 0.1638, 0.6094, 0.9007], ["O", 0.3349, 0.2411, 0.1739], ["O", 0.6076, 0.6404, 0.855], ["Si", 0.6179, 0.888, 0.6672], ["Si", 0.3292, 0.7702, 0.3444], ["O", 0.8902, 0.7678, 0.005], ["O", 0.6117, 0.007, 0.3369], ["O", 0.4032, 0.4581, 0.1717], ["Si", 0.6414, 0.2998, 0.356], ["O", 0.7409, 0.8305, 0.7], ["O", 0.7327, 0.635, 0.4376], ["O", 0.7102, 0.4497, 0.6869], ["Pr", 0.9418, 0.8695, 0.6599], ["Pr", 0.0234, 0.1681, 0.1184], ["Si", 0.264, 0.3257, 0.6932], ["O", 0.8722, 0.0155, 0.2623], ["Pr", 0.0872, 0.7135, 0.1019], ["O", 0.1752, 0.7612, 0.7328], ["O", 0.454, 0.8439, 0.3376], ["Pr", 0.4072, 0.2041, 0.4782], ["O", 0.1425, 0.3428, 0.9926], ["O", 0.0841, 0.9811, 0.3411], ["O", 0.1809, 0.3413, 0.5816], ["O", 0.3837, 0.2579, 0.6669], ["O", 0.7784, 0.4211, 0.1172], ["Si", 0.1082, 0.1098, 0.3931], ["Si", 0.4018, 0.3387, 0.2452], ["Si", 0.7159, 0.556, 0.3234], ["O", 0.9895, 0.3581, 0.2072], ["O", 0.8544, 0.5103, 0.3064], ["O", 0.7438, 0.2294, 0.2945], ["O", 0.9062, 0.8855, 0.4469], ["O", 0.6807, 0.6218, 0.2067], ["Pr", 0.941, 0.6689, 0.4226], ["Si", 0.5273, 0.9333, 0.4194], ["Pr", 0.7473, 0.6264, 0.0218], ["O", 0.4635, 0.0716, 0.0682], ["O", 0.1952, 0.2381, 0.7858], ["O", 0.3747, 0.6374, 0.3164], ["O", 0.2195, 0.821, 0.9544], ["O", 0.0187, 0.1772, 0.8933], ["O", 0.8337, 0.2117, 0.0361], ["O", 0.8555, 0.0524, 0.6359], ["O", 0.621, 0.2625, 0.0486], ["O", 0.6062, 0.014, 0.7211], ["O", 0.6356, 0.2461, 0.7919], ["Pr", 0.6739, 0.0919, 0.1457], ["Pr", 0.7061, 0.6319, 0.6436], ["Pr", 0.783, 0.0895, 0.8187], ["Si", 0.3543, 0.1627, 0.0597], ["O", 0.0341, 0.3891, 0.787], ["O", 0.9405, 0.5671, 0.1044], ["O", 0.07, 0.5381, 0.484], ["O", 0.6458, 0.44, 0.3592], ["O", 0.3747, 0.2545, 0.9556], ["O", 0.3276, 0.9982, 0.7811], ["Pr", 0.1319, 0.3949, 0.3623], ["Pr", 0.0928, 0.549, 0.6832], ["O", 0.2421, 0.0785, 0.0452], ["Pr", 0.4657, 0.1369, 0.8161], ["O", 0.9886, 0.1619, 0.4513], ["Si", 0.5054, 0.7363, 0.8459], ["Si", 0.7338, 0.3439, 0.7712], ["O", 0.281, 0.4486, 0.7558], ["O", 0.9129, 0.6626, 0.6282], ["O", 0.9815, 0.7942, 0.2581], ["O", 0.5215, 0.2747, 0.2808]]}, "structure_after_r2scan": {"lattice_angstrom": [[11.32, 0.195, -0.522], [0.195, 11.499, 0.202], [-0.522, 0.202, 11.488]], "sites_fractional": [["Pr", 0.2804, 0.4439, 0.9923], ["Pr", 0.385, 0.86, 0.0836], ["Pr", 0.7979, 0.0743, 0.4359], ["Si", 0.2252, 0.7187, 0.8587], ["Si", 0.8927, 0.4622, 0.1704], ["O", 0.213, 0.1027, 0.5181], ["O", 0.3668, 0.6954, 0.8421], ["Pr", 0.2869, 0.936, 0.6251], ["O", 0.364, 0.3371, 0.3935], ["O", 0.8308, 0.2679, 0.6847], ["O", 0.9354, 0.9361, 0.8521], ["O", 0.0126, 0.9651, 0.0616], ["O", 0.3577, 0.6453, 0.0926], ["Pr", 0.144, 0.0134, 0.8869], ["O", 0.5392, 0.8007, 0.965], ["O", 0.1029, 0.9961, 0.6869], ["O", 0.247, 0.8044, 0.2249], ["O", 0.501, 0.8189, 0.7179], ["Si", 0.7489, 0.3135, 0.0004], ["O", 0.7691, 0.9919, 0.9875], ["Si", 0.8957, 0.9196, 0.9858], ["O", 0.6626, 0.2402, 0.4738], ["Pr", 0.0178, 0.1893, 0.6378], ["O", 0.7608, 0.369, 0.87], ["Si", 0.3396, 0.5789, 0.2143], ["O", 0.2011, 0.5387, 0.2098], ["Si", 0.0613, 0.2934, 0.8706], ["Si", 0.9744, 0.9175, 0.3179], ["O", 0.4423, 0.0285, 0.4734], ["O", 0.5982, 0.8659, 0.5241], ["O", 0.2864, 0.8044, 0.4715], ["O", 0.152, 0.2048, 0.3086], ["O", 0.1615, 0.6061, 0.9105], ["O", 0.3274, 0.2495, 0.1782], ["O", 0.6074, 0.6395, 0.8322], ["Si", 0.6083, 0.8953, 0.6658], ["Si", 0.3289, 0.7786, 0.3475], ["O", 0.8815, 0.7822, 0.0123], ["O", 0.6236, 0.9993, 0.333], ["O", 0.4125, 0.4524, 0.1995], ["Si", 0.6595, 0.2979, 0.3435], ["O", 0.7353, 0.837, 0.7128], ["O", 0.7171, 0.6357, 0.4221], ["O", 0.681, 0.4574, 0.6554], ["Pr", 0.9513, 0.8603, 0.6688], ["Pr", 0.0378, 0.1678, 0.1332], ["Si", 0.255, 0.3176, 0.7167], ["O", 0.8727, 0.0075, 0.2545], ["Pr", 0.0832, 0.7178, 0.1037], ["O", 0.1568, 0.7519, 0.7304], ["O", 0.449, 0.8556, 0.3211], ["Pr", 0.4794, 0.2092, 0.542], ["O", 0.1138, 0.3244, 1.0], ["O", 0.097, 0.9895, 0.3342], ["O", 0.1693, 0.3478, 0.5969], ["O", 0.3724, 0.241, 0.7004], ["O", 0.7707, 0.4268, 0.0861], ["Si", 0.12, 0.1103, 0.405], ["Si", 0.4103, 0.3249, 0.2666], ["Si", 0.6985, 0.5597, 0.3062], ["O", 0.9917, 0.366, 0.2156], ["O", 0.8394, 0.5169, 0.2891], ["O", 0.7613, 0.2318, 0.2814], ["O", 0.9305, 0.8839, 0.4495], ["O", 0.6487, 0.6314, 0.1901], ["Pr", 0.9249, 0.6701, 0.4151], ["Si", 0.5268, 0.9409, 0.4087], ["Pr", 0.7276, 0.6536, 0.0156], ["O", 0.4667, 0.0667, 0.0823], ["O", 0.1735, 0.2327, 0.7976], ["O", 0.3779, 0.6405, 0.3364], ["O", 0.2092, 0.8183, 0.9563], ["O", 0.9886, 0.1737, 0.8722], ["O", 0.8454, 0.2142, 0.0503], ["O", 0.8605, 0.0438, 0.6288], ["O", 0.6253, 0.2462, 0.0025], ["O", 0.5881, 0.0288, 0.6976], ["O", 0.6166, 0.2468, 0.7363], ["Pr", 0.6877, 0.0922, 0.1439], ["Pr", 0.6989, 0.6444, 0.6259], ["Pr", 0.7862, 0.0962, 0.795], ["Si", 0.3499, 0.1576, 0.0758], ["O", 0.0112, 0.3974, 0.7836], ["O", 0.9334, 0.5741, 0.0993], ["O", 0.0722, 0.5447, 0.4751], ["O", 0.6399, 0.4377, 0.3391], ["O", 0.3603, 0.2477, 0.9654], ["O", 0.3407, 0.9959, 0.8253], ["Pr", 0.1505, 0.401, 0.368], ["Pr", 0.0913, 0.5433, 0.6796], ["O", 0.2361, 0.076, 0.0687], ["Pr", 0.4836, 0.1375, 0.8566], ["O", 0.9899, 0.1557, 0.443], ["Si", 0.5039, 0.7382, 0.8427], ["Si", 0.7209, 0.3422, 0.7298], ["O", 0.2735, 0.4366, 0.7854], ["O", 0.9056, 0.6612, 0.6214], ["O", 0.9915, 0.791, 0.2638], ["O", 0.5364, 0.2547, 0.2725]]}, "run_times": ["r²SCAN and HSE06 on the channel's crystal in our DFT code (4 atoms): 11 s on 16 vCPUs (Intel Xeon).", "melt, quench and vibrations of the glass with PET-MAD, 6 runs (99 atoms): 2,233 to 3,428 s each on 4 vCPUs (AMD EPYC).", "r²SCAN relaxation of the glass in our DFT code, 6 runs (99 atoms): 174 to 683 s each on 16 vCPUs (AMD EPYC, Intel Xeon).", "levels of the glass in our DFT code, once with HSE06 and twice with dielectric-dependent PBE0, 6 runs (99 atoms): 172 to 386 s each on 16 vCPUs (AMD EPYC, Intel Xeon).", "melt and quench of the insulator on the channel with PET-MAD, 10 runs (287 atoms): 838 to 1,955 s each on 16 vCPUs (AMD EPYC, Intel Xeon).", "r²SCAN relaxation of the stack in our DFT code, 10 runs (377 atoms): 480 to 1,326 s each on 16 vCPUs (AMD EPYC, Intel Xeon)."]}